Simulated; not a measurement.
{"formula": "LaPdAg2", "space_group": "Cmcm", "property": "electron–phonon coupling and superconductivity", "method": {"name": "Harmonic phonons and their coupling to the electrons by linear response in r²SCAN, without spin–orbit coupling, and then the isotropic Eliashberg equations, with an assumed μ* of 0.13, the conventional value (arXiv:cond-mat/9604124), which we take at the phonons' root mean square energy", "program": "dft", "known_error": "In our tests on 39 superconductors it gave 0.3 to 5.5 times the measured transition temperature, and typically 1.3 times, on 20 its λ was typically 1.5 times the value inferred from experiment, and a few metals that hardly superconduct, or don't, got transitions of up to 12 K."}, "notes": ["The mesh of phonons stands for a supercell 13 Å wide. The electrons' smearing of 0.4 eV, with which the phonons were calculated, can hide a weak charge-density wave. For the sums over the Fermi surface, the phonons and their coupling were interpolated onto a much denser mesh.", "With an eighth of the points on the mesh for the Fermi surface, λ comes out within 1%. The full mesh's density of states is within 3% of the converged one. The phonons' own mesh wasn't refined. At q = (0, 0, 0.5), q = (0, 1, 0.5) and q = (0.5, 0.5, 0) in the reciprocal axes of the cell that is given, where a distortion would double the primitive cell, the phonons are merely interpolated, so an instability there could be missed.", "A transition temperature of zero means that none was found down to 0.1 K."], "values": {"electron_phonon_coupling_lambda": 0.29, "lambda_by_the_element_that_moves": {"La": 0.08, "Pd": 0.07, "Ag": 0.14}, "three_lowest_branches_share_of_lambda_percent": 32, "most_strongly_coupled_share_of_the_zone_that_gives_half_of_lambda_percent": 44, "superconducting_temperature_K": 0.0, "superconducting_temperature_at_other_mu_star_K": {"0.10": 0, "0.16": 0}, "superconducting_temperature_anisotropic_K": 0.0, "sommerfeld_coefficient_with_phonon_enhancement_mJ_per_K2_per_mol_of_formula_units": 4.7, "states_of_both_spins_at_fermi_level_per_eV_per_atom": 0.39, "plasma_energy_eV": 3.7, "root_mean_square_fermi_speed_1e6_m_per_s": 0.53, "coupling_weighted_logarithmic_mean_phonon_energy_meV": 8.2, "coupling_weighted_root_mean_square_phonon_energy_meV": 10, "lambda_times_mean_square_phonon_energy_meV2": 31, "phonon_energy_below_which_half_of_lambda_lies_meV": 9.2, "highest_phonon_energy_meV": 20}, "structure": {"cell": {"a": 4.466, "b": 10.046, "c": 7.696}, "sites": [["La", "4c", 0, 0.0753, 0.25], ["Pd", "4c", 0, 0.7877, 0.25], ["Ag", "8f", 0, 0.3646, 0.0557]], "relaxed_in": "r²SCAN", "starting_structure": "a calculated one from the Open Quantum Materials Database"}, "ground_state": {"method": "r²SCAN", "program": "dft", "energy_above_hull_meV_per_atom": 8, "magnetic_order": "none"}, "run_times": {"this_property": ["r²SCAN single point, 2 runs (8 atoms): 6 s (75 k-points) and 30 s (540 k-points) on 4 vCPUs (Intel Xeon).", "r²SCAN relaxation (8 atoms, 240 k-points, 4 steps): 12 s on 16 vCPUs (Intel Xeon).", "r²SCAN DFPT electron–phonon coupling with its ground state, Boltzmann resistivity and Eliashberg equations (8 atoms, 324 k-points, 12-point q-mesh, 6,144-point fine k- and q-mesh): 70 min on 60 vCPUs (Intel Xeon).", "Together these used 70 vCPU-hours."]}}